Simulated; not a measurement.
{"formula": "TlCdVBr6", "space_group": "C2", "property": "electric field gradients and quadrupole couplings", "method": {"name": "r²SCAN+U+rVV10 (U = 1 eV on V)", "program": "dft", "known_error": "In our tests on 74 crystals, none a known magnet or with a U, 83 quadrupole couplings lay typically 10% from the measured ones, but small ones can be far off, and in four salts with nearly degenerate d orbitals Fe's Mössbauer splittings were mostly 1.6 to 3 times too large."}, "notes": ["The gradients are for atoms at rest. Vzz is the tensor's principal value of largest size. A coupling is the size of eQVzz/h, for the isotope's tabulated quadrupole moment Q (Stone, IAEA, INDC(NDS)-0833, 2021). A site's number counts its element's sites in the structure's order.", "Spin–orbit coupling is left out, which can move the gradients at and beside Tl. In our tests it moved some heavy elements' by next to nothing, and Bi's in Bi₂Se₃ by over half.", "We haven't compared a gradient at Tl with measurement, so the known error doesn't cover it.", "The gradients are those of the magnetic state, whose order, uneven filling of the orbitals or slight distortion can give a site a gradient or an asymmetry that the structure's symmetry forbids. Where it makes a site's atoms differ, the largest is given. An NQR line leaves out the hyperfine field of that order, which would split it.", "The remaining notes are on the crystal's structure and ground state.", "In our tests on five chlorides and bromides, the gap in r²SCAN with a U was up to 1.5 eV too narrow.", "r²SCAN+U+rVV10 can choose the wrong magnetic order, or give one to a crystal that really has none.", "With a U, an order of the d orbitals can distort a crystal far more than it really does."], "caution": "Some of these results are doubtful; see the notes after them.", "structure": {"cell": {"a": 6.933, "b": 11.998, "c": 6.909, "beta": 90.75}, "sites": [["Tl", "2a", 0, 0, 0], ["Cd", "2b", 0, 0.3322, 0.5], ["V", "2b", 0, 0.6676, 0.5], ["Br", "4c", 0.1212, 0.5101, 0.7225], ["Br", "4c", 0.1705, 0.806, 0.7207], ["Br", "4c", 0.2021, 0.179, 0.718]], "relaxed_in": "r²SCAN+U+rVV10 (U = 1 eV on V)", "starting_structure": "a calculated one from the Alexandria database"}, "values": {"sites": {"Tl": {"Vzz_1e21_V_per_m2": -2.99, "asymmetry": 0.43}, "Cd": {"Vzz_1e21_V_per_m2": 1.56, "asymmetry": 0.69}, "V": {"Vzz_1e21_V_per_m2": 6.31, "asymmetry": 0.88, "isotope": "51V", "quadrupole_coupling_size_MHz": 7.93, "highest_NQR_line_MHz": 1.56}, "Br1": {"Vzz_1e21_V_per_m2": -20.1, "asymmetry": 0.67, "Vzz_axis": "at 86° to its shortest bond (to V)", "isotope": "79Br", "quadrupole_coupling_size_MHz": 150, "highest_NQR_line_MHz": 80.4}, "Br2": {"Vzz_1e21_V_per_m2": -17.0, "asymmetry": 0.81, "Vzz_axis": "at 86° to its shortest bond (to V)", "isotope": "79Br", "quadrupole_coupling_size_MHz": 127, "highest_NQR_line_MHz": 70.0}, "Br3": {"Vzz_1e21_V_per_m2": -19.3, "asymmetry": 0.59, "Vzz_axis": "at 88° to its shortest bond (to V)", "isotope": "79Br", "quadrupole_coupling_size_MHz": 144, "highest_NQR_line_MHz": 76.1}}}, "ground_state": {"method": "r²SCAN+U+rVV10", "program": "dft", "energy_above_hull_meV_per_atom": 50, "magnetic_order": "antiferromagnetic"}, "notes_on_the_results": {"notes": ["By Löwdin's projections, Br1's p orbital along the axis of Vzz holds 1.94 electrons, and the two across it 1.77 each on average; Br2's p orbital along the axis of Vzz holds 1.92 electrons, and the two across it 1.77 each on average; Br3's p orbital along the axis of Vzz holds 1.94 electrons, and the two across it 1.77 each on average. These counts move charge from anions to cations, so they compare only between sites with like neighbours, and to about 0.03 electron. In our tests an imbalance of under 0.2 electron followed the gradient poorly.", "Where the asymmetry is near 1, Vzz's sign and axis say little.", "The remaining notes are on the crystal's structure and ground state.", "The crystal's relaxation began in space group P312 with 9 atoms in the primitive cell, and didn't keep that symmetry.", "The electrons with a U may settle in several states, and this is the lowest that a search found in this cell."]}, "run_times": {"this_property": ["r²SCAN+U+rVV10 single point with electric field gradients (18 atoms, 80 k-points, spin-polarised): 64 s on 16 vCPUs (Intel Xeon).", "r²SCAN+U+rVV10 single point (18 atoms, 80 k-points, spin-polarised): 72 s on 16 vCPUs (Intel Xeon).", "Together these used 36 vCPU-minutes."]}}